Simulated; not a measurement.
{"formula": "Zr3Ag2", "space_group": "I4/mmm", "property": "orbital make-up of the electronic states", "method": {"name": "r²SCAN, with Löwdin's projections of the states", "program": "our DFT code", "known_error": "In our tests on 61 crystals, our DFT code and VASP agreed within 0.05 eV on a centre and 1 point on a share nine times in ten, but another choice of orbitals often changes a share by 10 to 60% of itself, and typically moves a centre by 0.1 eV, or by 0.3 for an early metal's d and 0.7 for a metal's p."}, "notes": ["Our DFT code projects the states on free atoms' orbitals, made orthogonal by Löwdin's method, and our own script averages over energy, so counts and shares are approximate.", "A shell's centre is the mean energy of the middle 80% of its filled states, over all its element's atoms, and its marks are the means around their 10% and 90% points. Its count includes its share of the bonds, so a formally empty shell has one too.", "Energies are from the Fermi level, and states are counted down to −12 eV, or −17 for Zr 4d. A shell may have gaps between its marks, so its centre is a mean and needn't be a level. Weight in a distant band can pull a mark far out, and the centre too.", "Densities of states are of both spins, and are converged to about 5%, except beside narrow peaks and in dips. Those at the Fermi level are averaged over about 0.1 eV, so beside a steep edge they take in its tail.", "The rest of the states lies in shells that aren't named, such as most elements' outer s, or in no orbital, as between the atoms. Most metals' empty p shells aren't projected on, so their neighbours' counts and shares take in part of that weight."], "caution": "The crystal's structure or ground state is in some doubt; see the notes after the results.", "values": {"filled_shells": {"Zr 4d": {"electrons_per_atom": 3.1, "centre_eV": -1.5, "lower_mark_eV": -4.4, "upper_mark_eV": -0.4}, "Ag 4d": {"electrons_per_atom": 9.7, "centre_eV": -5.25, "lower_mark_eV": -5.8, "upper_mark_eV": -4.4}}, "states_at_the_fermi_level_per_eV_per_atom": 0.68, "mean_states_per_eV_per_atom_in_ranges_from_the_fermi_level": {"−1.5 to 0 eV": 0.87, "−0.3 to 0 eV": 0.64, "0 to 0.3 eV": 0.77, "0 to 1.5 eV": 0.85}, "shares_at_the_fermi_level_percent": {"Zr 4d": 70, "Ag 4d": 4, "the rest": 26}, "states_at_the_fermi_level_per_eV_per_atom_of_its_element": {"Zr 4d": 0.8, "Ag 4d": 0.063}}, "structure": {"cell": {"a": 3.174, "c": 20.599}, "sites": [["Zr", "2a", 0, 0, 0], ["Zr", "4e", 0, 0, 0.1978], ["Ag", "4e", 0, 0, 0.4021]], "relaxed_in": "r²SCAN", "starting_structure": "a calculated one from the Alexandria database"}, "ground_state": {"method": "r²SCAN", "program": "our DFT code", "energy_above_hull_meV_per_atom": 62, "magnetic_order": "antiferromagnetic"}, "notes_on_the_results": {"notes": ["Within 1.5 eV of the Fermi level the density of states, per eV and atom and averaged over about 0.1 eV, is highest (1.07) at −1.00 eV. Within 1.5 eV of the Fermi level it is lowest (0.61) at −0.15 eV.", "The remaining notes are on the crystal's structure and ground state.", "DFT often gives a metal weak moments that the real one lacks, so this one's may not be real.", "In its magnetic order, a distortion shifts atoms by up to 0.03 Å, which is averaged out in the structure that is given."]}, "run_times": {"this_property": ["Our DFT code, r²SCAN single point with density of states (20 atoms, 256 k-points, 1,800-point k-mesh for the density of states, spin-polarised): 2.4 min on 16 vCPUs (AMD EPYC)."]}}